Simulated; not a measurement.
{"step": "Zn(C2H5)* + H* → Zn* + C2H6*", "face": "Pt(111)", "about": "Part of a network of reactions for the thermal atomic layer deposition of Pt on itself. The slab was cut from the crystal at rev-vdW-DF2's lattice (a = 3.954 Å), and is 6.8 Å thick, with its lowest 50% of atoms held. In rev-vdW-DF2's tests of this slab with Cl, CO and an adatom, a finer k-mesh than the energies' moved an energy of adsorption by up to 0.02 eV (1.5%), a wider cell (where the site was the same) by 0.03 eV (1.7%), and more held layers by 0.04 eV (2.7%), where the percentages are of those energies' mean size.", "method": "Plane-wave PAW DFT in our DFT code. rev-vdW-DF2 made the structures and vibrations, from starts that learned potentials proposed, and r²SCAN+rVV10, optB88-vdW and RPBE are single points on those structures. optB88-vdW is close kin to rev-vdW-DF2, so their agreement shows little, and RPBE has no dispersion, so it binds large fragments too weakly. A star marks what is adsorbed. Each fragment is alone in its cell on a clean face, where a film that grows is crowded and rough. Energies are electronic, with no zero-point energy unless they say so. The slab is Pt76, with its lowest 38 atoms held, in a cell of 1.29 nm² by 25 Å, with a dipole correction. Its k-mesh is 2×2 shifted for structures and 3×3 shifted for energies, which are extrapolated from a Gaussian smearing of 0.2 eV. Each energy had a search for lower electronic states. rev-vdW-DF2's also tested for a magnet, and the other methods have spin only where it found one. Wavenumbers are with the slab held still, so by the reduced mass the stretch of a bond to one of its atoms is too low, by up to about half where that atom is much the lighter. Reactants and products are each at their lowest found, and apart, from runs that aren't among those timed here. Atoms count as bonded within 1.22 times the sum of their covalent radii plus 0.1 Å, and hollows of different stacking aren't told apart.", "search": "The learned potential PET-MAD began 18 scans and 40 guesses with the bonds half made, and refined the lowest, which it also tried at 24 other places. Another learned potential climbed from 32 copies of the lowest tops. DFT tried 3 of the lowest paths, and a lower one may exist. Moves between sites and conformers are taken to be faster than the step. One calculator jumped between all these structures, which is the likely cause of any warning on its trajectory's energy.", "known_errors": ["Against 15 barriers of small molecules on Ru, Rh, Ir and NiAl, derived from measurements (three are those of functionals that match molecular beams, one of them RPBE), the mean absolute error was 0.41 eV (46% of the mean size) in rev-vdW-DF2, 0.50 (55%) in r²SCAN+rVV10, 0.35 (39%) in optB88-vdW and 0.16 (18%) in RPBE. On average rev-vdW-DF2 put the 7 from the gas 0.56 eV (77%) too low, the 5 splittings on the surface 0.29 eV (31%) too low and the 3 recombinations 0.28 eV (22%) too high. In rev-vdW-DF2, 29 differences between them of over 0.2 eV (0.87 on average) were 58% off, and 86% had the right sign. So rev-vdW-DF2 missed our pass mark (0.2 eV and 25%, with differences under 50% off and 85% right in sign). RPBE met it. Trends between faces are barely tested. No measured case had a halogen, a precursor or a large ligand, or was on Mo or a silicide.", "In all 26 whole reactions that were checked against tabulated enthalpies (of metal halides, carbonyls and RuO₄), all four methods put the way from the gaseous precursor to the film too far uphill, by a mean 1.6 to 1.9 eV a molecule (47% to 57% of the mean size). Their spread doesn't show this error, and how it's shared among the steps is unknown.", "A random 162 steps were searched again on PET-MAD alone, about three times as hard and from another seed. In rev-vdW-DF2 its top was over 0.1 eV lower (about 14% of a typical barrier) in 24, and that much higher in 11. Only 10 of the lower ones were converged saddles that lead to the products, and those were at most 0.5 eV lower.", "As a test of the program alone, VASP made r²SCAN+rVV10 single points on the same structures for 1099 steps of smaller fragments without spin. Its barriers differed from our DFT code's by a mean 0.004 eV (0.6% of their mean size), and by at most 0.03."], "outcome": "The top is a saddle that was converged on DFT's forces, with a negative curvature along its mode. DFT relaxations from its two sides gave the structures before and after it. Those could stop at 0.05 eV/Å, so either may be a shelf and no true minimum.", "top_above_the_reactants_eV": {"rev-vdW-DF2": 0.89, "r²SCAN+rVV10": 0.9, "optB88-vdW": 0.9, "RPBE": 1.05, "range": "0.16 eV, 17% of their mean size (0.01 eV without RPBE)"}, "reaction_energy_eV": {"rev-vdW-DF2": -0.15, "r²SCAN+rVV10": -0.04, "optB88-vdW": -0.22, "RPBE": -0.04, "range": "0.18 eV, 160% of their mean size (0.18 eV without RPBE)", "signs": "agree"}, "rates": {"about": "By transition-state theory, at kT/h over the highest in free energy of the top and the two sides, with no tunnelling, diffusion or count of equivalent paths. Where two fragments meet, a constant is per site, and is to be multiplied by both coverages. The adsorbate's atoms vibrate harmonically on a rigid slab, with imaginary modes and those under 50 cm⁻¹ raised to that, which understates the entropy of what is loosely bound.", "°C": [200, 300, 400], "forward": {"rev-vdW-DF2_zero_point_change_to_the_top_eV": -0.01, "rev-vdW-DF2_prefactor_over_the_top_at_300_°C_per_s": "1.6e+12", "log10_rate_constant_per_s": {"rev-vdW-DF2": [2.8, 4.5, 5.6], "r²SCAN+rVV10": [2.7, 4.4, 5.6], "optB88-vdW": [2.7, 4.4, 5.6], "RPBE": [1.1, 3.1, 4.4], "range": [1.7, 1.4, 1.2], "range_without_RPBE": [0.1, 0.1, 0.0]}}, "backward": {"rev-vdW-DF2_zero_point_change_to_the_top_eV": -0.14, "rev-vdW-DF2_prefactor_over_the_top_at_300_°C_per_s": "3.6e+11", "log10_rate_constant_per_s": {"rev-vdW-DF2": [1.9, 3.6, 4.8], "r²SCAN+rVV10": [3.1, 4.6, 5.6], "optB88-vdW": [1.1, 2.9, 4.2], "RPBE": [1.4, 3.2, 4.5], "range": [2.0, 1.7, 1.4], "range_without_RPBE": [2.0, 1.7, 1.4]}}}, "in_rev-vdW-DF2": {"apart": {"Zn(C2H5)*": "Zn to 3 Pt", "H*": "H to 3 Pt", "Zn*": "Zn to 3 Pt", "C2H6*": "no bond to the slab"}, "along_the_path": {"before": {"eV_against_the_top_on_the_structures_mesh": -0.77, "parting_Zn1–C2_Å": 1.97, "forming_C2–H9_Å": 3.36, "bonded": "Zn to 3 Pt; H to 1 Pt"}, "top": {"eV_against_the_top_on_the_structures_mesh": 0.0, "parting_Zn1–C2_Å": 2.15, "forming_C2–H9_Å": 1.61, "bonded": "Zn to 3 Pt; H to 1 Pt"}, "after": {"eV_against_the_top_on_the_structures_mesh": -1.05, "parting_Zn1–C2_Å": 2.83, "forming_C2–H9_Å": 1.1, "bonded": "Zn to 3 Pt"}}, "at_the_top": {"bonds_to_the_slab_Å": {"Zn1–Pt(s)": [2.49, 2.51, 2.6], "H9–Pt(s)": [1.75]}, "own_bonds_Å": {"Zn1–C2": 2.15, "C2–H3": 1.11, "C2–H4": 1.1, "C2–C5": 1.52, "C5–H6": 1.1, "C5–H7": 1.1, "C5–H8": 1.1, "Zn1–H9": 1.82}, "bader_charge_e": 0.66, "bader_charges_e": {"Zn1": 0.69, "C2": -0.26, "H3": 0.02, "H4": 0.05, "C5": 0.04, "H6": 0.0, "H7": 0.02, "H8": 0.01, "H9": 0.09}, "work_function_eV": {"clean": 5.95, "with_it": 5.07}, "d_band_centre_of_the_bonded_atoms_when_clean_eV": -2.18, "largest_move_of_a_slab_atom_Å": 0.14, "wavenumbers_cm-1": "913i 47 67 90 93 134 168 198 283 368 662 686 871 943 1015 1081 1170 1294 1368 1421 1435 1435 2880 2924 2979 2993 3008", "structure_Å": "Zn1 0.00 0.00 1.95; C2 1.57 -0.10 3.42; H3 0.77 0.22 4.12; H4 2.35 0.67 3.49; C5 2.06 -1.51 3.66; H6 1.24 -2.25 3.60; H7 2.81 -1.80 2.92; H8 2.52 -1.60 4.66; H9 1.82 0.13 1.85; Pt(s) -0.54 -1.54 0.04; Pt(s) -0.88 1.33 0.04; Pt(s) 1.82 0.18 0.10"}}, "run_times": ["a search for a fragment's poses with the learned potential PET-MAD (84 atoms): 437 s on 16 vCPUs (AMD EPYC).", "a search for a step's saddles with the learned potential PET-MAD (85 atoms): 2,585 s on 16 vCPUs (Intel Xeon).", "rev-vdW-DF2 search for a saddle and its ends in our DFT code, with the learned potential PET-MAD choosing the steps, 2 runs (85 atoms): 1,191 to 3,840 s each on 16 vCPUs (AMD EPYC, Intel Xeon).", "rev-vdW-DF2 relaxation of a slab in our DFT code (76 atoms): 85 s on 16 vCPUs (Intel Xeon).", "rev-vdW-DF2 single point on a slab in our DFT code, with a search for lower electronic states, 3 runs (76 to 85 atoms): 26 to 664 s each on 16 vCPUs (AMD EPYC).", "r²SCAN+rVV10 single point on a slab in our DFT code, with a search for lower electronic states, 2 runs (76 to 85 atoms): 201 to 227 s each on 16 vCPUs (AMD EPYC).", "optB88-vdW single point on a slab in our DFT code, with a search for lower electronic states, 2 runs (76 to 85 atoms): 106 to 234 s each on 16 vCPUs (AMD EPYC, Intel Xeon).", "RPBE single point on a slab in our DFT code, with a search for lower electronic states, 2 runs (76 to 85 atoms): 88 to 239 s each on 16 vCPUs (Intel Xeon).", "searches for saddles and their ends with a learned potential, and not DFT (85 atoms): 17 s on one shared H100.", "rev-vdW-DF2 force constants of an adsorbate by finite differences in our DFT code, 2 runs (85 atoms): 961 to 1,092 s each on 16 vCPUs (Intel Xeon)."]}